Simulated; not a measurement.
{"formula": "K2Cu2ThTe4", "space_group": "C2/m", "property": "orbital make-up of the electronic states", "method": {"name": "r²SCAN+rVV10, with Löwdin's projections of the states", "program": "our DFT code", "known_error": "In our tests on 61 crystals, our DFT code and VASP agreed within 0.05 eV on a centre and 1 point on a share nine times in ten, but another choice of orbitals often changes a share by 10 to 60% of itself, and typically moves a centre by 0.1 eV, or by 0.3 for an early metal's d and 0.7 for a metal's p."}, "notes": ["Our DFT code projects the states on free atoms' orbitals, made orthogonal by Löwdin's method, and our own script averages over energy, so counts and shares are approximate.", "A shell's centre is the mean energy of the middle 80% of its filled states, over all its element's atoms, and its marks are the means around their 10% and 90% points. Its count includes its share of the bonds, so a formally empty shell has one too.", "Energies are from the valence-band top, and states are counted down to −12 eV, or −17 for K 3p, Th 6d, Te 5s and Te 5p. A shell may have gaps between its marks, so its centre is a mean and needn't be a level. Weight in a distant band can pull a mark far out, and the centre too.", "The shares of the highest filled and the lowest empty state are means over any states that are degenerate with them. Those within 0.3 eV can differ, since a flatter band nearby can outweigh that state.", "In reality the 5f states of Th are much changed by spin–orbit coupling and by correlation, which are left out, so their figures are only a rough guide.", "The rest of the states lies in shells that aren't named, such as most elements' outer s, or in no orbital, as between the atoms. Most metals' empty p shells aren't projected on, so their neighbours' counts and shares take in part of that weight.", "The d shell of Th is wide enough to take in part of the neighbours' states, so its weight in the filled states can be too high.", "The f shell of Th is empty in the free atom, so its count is mixed in from other states, and its weight in the filled states depends much on the projection.", "r²SCAN puts the empty f levels of Th too low, so their share of the lowest empty states can be too high.", "These states are calculated without spin–orbit coupling, which would split Te 5p, Th 5f and Th 6d.", "The remaining notes are on the crystal's structure and ground state.", "r²SCAN+rVV10 puts Cu's and Ag's filled d levels too high, so such a compound's gap is typically 0.6 to 1.1 eV too narrow, and can close."], "structure": {"cell": {"a": 15.926, "b": 4.374, "c": 8.368, "beta": 109.77}, "sites": [["K", "4i", 0.137, 0, 0.5614], ["Cu", "4i", 0.3204, 0, 0.0073], ["Th", "2a", 0, 0, 0], ["Te", "4i", 0.2055, 0, 0.1835], ["Te", "4i", 0.4778, 0, 0.249]], "relaxed_in": "r²SCAN+rVV10", "starting_structure": "a calculated one from the Alexandria database"}, "values": {"filled_shells": {"K 3p": {"electrons_per_atom": 6.0, "centre_eV": -14.71, "lower_mark_eV": -14.8, "upper_mark_eV": -14.7}, "Cu 3d": {"electrons_per_atom": 9.8, "centre_eV": -2.22, "lower_mark_eV": -3.3, "upper_mark_eV": -1.1}, "Th 6d": {"electrons_per_atom": 2.5, "centre_eV": null, "lower_mark_eV": null, "upper_mark_eV": -1.3}, "Th 5f": {"electrons_per_atom": 0.6, "centre_eV": -1.68, "lower_mark_eV": -4.4, "upper_mark_eV": -0.6}, "Te 5s": {"electrons_per_atom": 1.7, "centre_eV": -11.14, "lower_mark_eV": -11.6, "upper_mark_eV": -9.3}, "Te 5p": {"electrons_per_atom": 4.8, "centre_eV": -2.76, "lower_mark_eV": -4.4, "upper_mark_eV": -0.9}}, "shares_within_0.3_eV_of_the_valence_band_top_percent": {"Te 5p": 55, "Cu 3d": 35, "Th 5f": 4, "Th 6d": 4, "the rest": 2}, "shares_within_0.3_eV_of_the_conduction_band_bottom_percent": {"Th 6d": 72, "Te 5p": 11, "Th 5f": 5, "Cu 3d": 2, "the rest": 10}, "shares_of_the_highest_filled_state_percent": {"Te 5p": 60, "Cu 3d": 32, "Th 5f": 6, "the rest": 2}, "shares_of_the_lowest_empty_state_percent": {"Th 6d": 80, "Te 5p": 9, "Cu 3d": 1, "the rest": 10}}, "ground_state": {"method": "r²SCAN+rVV10", "program": "our DFT code", "energy_above_hull_meV_per_atom": 7, "magnetic_order": "none"}, "notes_on_the_results": {"notes": ["Part of Th 6d lies far down, among the s bands, which pull its lower mark down to −9.9 eV, and can pull its centre too, which comes out at −3.54 eV, so neither is given as a value.", "The highest energy at which K 3p holds most of the states is −14.64 eV, and the next band begins 2.60 eV above that."]}, "run_times": {"this_property": ["Our DFT code, r²SCAN+rVV10 single point with density of states (9 atoms, 196 k-points, 1,183-point k-mesh for the density of states): 31 s on 16 vCPUs (AMD EPYC)."]}}